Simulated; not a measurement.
{"formula": "BaAgSF", "space_group": "P4/nmm", "property": "point defect", "of": {"defect": "F vacancy"}, "method": {"name": "DD-RSH-CAM supercell at one k-point, with the atoms held where r²SCAN left them after a search in PBEsol, and corrected for its size", "program": "VASP 6.6.1, with our DFT code for the band gap and the permittivities, and pydefect 0.10.1 for the correction", "known_error": "Seven anion vacancies' levels were 0.2 eV from measured ones on average."}, "notes": ["Charges from +1 to −1 were calculated, in a supercell of 48 atoms whose images lie 9.5 Å apart. There, at one mean-value k-point, away from Γ, VASP relaxed seven defect structures with PBEsol, and then, with r²SCAN, the best at each charge that the defect held. A relaxation stops, often at its first step in the second functional, once it is predicted to gain under 4 meV more in the first or 8 meV in the second, and that gain is counted. One that runs out of steps may have up to 50 meV left. The size correction (after Kumagai and Oba) uses a static permittivity of 12.3 to 17.7 by axis.", "Only the nearest neighbours are listed, so longer bonds may be left out.", "In our tests on seven alkali halides, DD-RSH-CAM's gap was within 0.45 eV of the measured one in five, and 0.8 and 1.3 eV too wide in the two fluorides. So this gap may be too wide, and levels may lie nearer one edge or both than is given.", "The remaining notes are on the crystal's structure and ground state.", "r²SCAN puts Cu's and Ag's filled d levels too high, so such a compound's gap is typically 0.6 to 1.1 eV too narrow, and can close."], "caution": "Some of these results are doubtful; see the notes after them.", "values": {"host_band_gap_eV": 3.36, "stable_charges": [1, 0, -1], "transition_levels": [{"charges": "+1/0", "above_valence_band_eV": null, "below_conduction_band_eV": null}, {"charges": "0/-1", "above_valence_band_eV": null, "below_conduction_band_eV": null}]}, "structure": {"origin_choice": 2, "cell": {"a": 4.245, "c": 9.37}, "sites": [["Ag", "2a", 0.75, 0.25, 0], ["Ba", "2c", 0.25, 0.25, 0.3339], ["S", "2c", 0.25, 0.25, 0.8239], ["F", "2b", 0.75, 0.25, 0.5]], "relaxed_in": "r²SCAN", "starting_structure": "a calculated one from the Materials Project"}, "ground_state": {"method": "r²SCAN", "program": "our DFT code", "energy_above_hull_meV_per_atom": 0, "magnetic_order": "none"}, "notes_on_the_results": {"notes": ["VASP then ran DD-RSH-CAM on three of the defect's structures and on the perfect cell, with the atoms held. Those are the states that were stable in r²SCAN or might become so, and the hybrid hasn't tested any other charge. The valence-band top is the perfect cell's highest level, moved by r²SCAN's step from its k-point to the true top, and the gap of 3.4 eV is DD-RSH-CAM's by our DFT code. DD-RSH-CAM's share of exact exchange falls from 100% at short range to 21% at long range, which is the inverse of the crystal's electronic permittivity, and is half way between at 0.4 Å.", "A carrier that is widely spread in r²SCAN isn't shown to be localised in the hybrid. In so small a cell its exchange with itself and the size correction then make its level too deep, so that isn't settled.", "As the Fermi level rises through the gap, the defect's charge goes from +1 to 0, then −1. (+1/0) isn't settled, and came out 3.03 eV above the valence-band top and 0.33 eV below the conduction-band bottom. (0/−1) isn't settled, and came out 3.27 eV above the valence-band top and 0.09 eV below the conduction-band bottom.", "Counting from the valence-band top, the study from r²SCAN's energies, in HSE06's gap of 2.5 eV, has (+1/−1) at 2.47 eV. That puts (+1/−1) 0.05 eV below HSE06's conduction-band bottom.", "At a charge of +1, its 4 nearest Ba (at first 2.63 Å away) move about 0.15 Å outwards, and its 4 nearest F (at first 3.00 Å away) move about 0.15 Å inwards. At a charge of 0, with one unpaired electron and 67% of the atoms' spin on four Ba, its 4 nearest Ba (at first 2.63 Å away) move about 0.05 Å outwards, and its 4 nearest F (at first 3.00 Å away) move by under 0.05 Å on average. At a charge of −1, one S atom nearby moves 1.0 Å towards the site, and then has 4 Ag at 2.69 to 3.41 Å, 5 Ba at 2.96 to 3.62 Å and 2 F at 3.14 to 3.19 Å, while one other S atom moves 0.5 Å towards the site."]}, "run_times": {"this_property": ["Our DFT code, r²SCAN DFPT permittivity and Born charges with their ground state (8 atoms, 100 k-points, further k-points of its own for the field's response): 61 s on 4 vCPUs (AMD EPYC).", "Our DFT code, RPA@r²SCAN dielectric matrix at one q-point with its ground state (8 atoms, 4 k-points, 704 empty bands, 150 eV screening cutoff): 6 s on 16 vCPUs (AMD EPYC).", "Our DFT code, DD-RSH-CAM single point (8 atoms, 64 k-points): 15 s on 16 vCPUs (AMD EPYC).", "Our DFT code, r²SCAN single point (8 atoms, 64 k-points): 4 s on 4 vCPUs (Intel Xeon 6975P-C).", "Our DFT code, HSE06 single point (8 atoms, 64 k-points): 10 s on 16 vCPUs (AMD EPYC).", "Our DFT code, r²SCAN single point with band energies (8 atoms, 147 k-points, bands at 4 k-points): 12 s on 4 vCPUs (Intel Xeon Platinum 8259CL).", "Our DFT code, r²SCAN DFPT Γ-point phonons, permittivity and Born charges with their ground state (8 atoms, 100 k-points, further k-points of its own for the field's response): 27 s on 16 vCPUs (AMD EPYC).", "pydefect, finite-size charge corrections, 8 runs: 2 to 5 s each on 4 vCPUs, summing to 23 s.", "Its runs, timed or not, include those on the perfect crystal, and the semilocal search for the defect's structures."]}}